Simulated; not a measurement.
{"formula": "Zr2ON2", "space_group": "P1", "property": "spin–orbit splittings at the band edges", "method": {"name": "r²SCAN with spin–orbit coupling", "program": "dft", "known_error": "In our tests on 11 semiconductors with no atom heavier than tellurium, r²SCAN's split-off energies were typically 5% under the measured ones (in Carrier and Wei, arXiv:cond-mat/0403409), while its gaps are usually too narrow, and its spin splittings have had only one test against measurement (Sakano et al., arXiv:1205.3005)."}, "notes": ["The bands, and so the gap, were made self-consistent with spin–orbit coupling, with no atom moved.", "Coordinates of k are in the reciprocal axes of the conventional cell.", "The remaining notes are on the crystal's structure and ground state.", "The gap in r²SCAN is typically 20 to 30% too narrow, by our tests."], "structure": {"cell": {"a": 8.774, "b": 8.786, "c": 8.789, "alpha": 109.6, "beta": 109.26, "gamma": 109.44}, "sites": [["Zr", "1a", 0, 0, 0], ["Zr", "1a", 0.0034, 0.5023, 0.5086], ["Zr", "1a", 0.0374, 0.2762, 0.8171], ["Zr", "1a", 0.2107, 0.24, 0.5273], ["Zr", "1a", 0.24, 0.5199, 0.2684], ["Zr", "1a", 0.2491, 0.0203, 0.7968], ["Zr", "1a", 0.2895, 0.8143, 0.0406], ["Zr", "1a", 0.4708, 0.7875, 0.7543], ["Zr", "1a", 0.5005, 0.0689, 0.571], ["Zr", "1a", 0.5059, 0.5633, 0.0815], ["Zr", "1a", 0.5321, 0.2773, 0.3246], ["Zr", "1a", 0.719, 0.7393, 0.5372], ["Zr", "1a", 0.7426, 0.5329, 0.7813], ["Zr", "1a", 0.761, 0.031, 0.2987], ["Zr", "1a", 0.7841, 0.3137, 0.0376], ["Zr", "1a", 0.9555, 0.7693, 0.2472], ["O", "1a", 0.0234, 0.7522, 0.0228], ["O", "1a", 0.2209, 0.9876, 0.5156], ["O", "1a", 0.2674, 0.4945, 0.5251], ["O", "1a", 0.2957, 0.2985, 0.8167], ["O", "1a", 0.4847, 0.7979, 0.515], ["O", "1a", 0.526, 0.7949, 0.0152], ["O", "1a", 0.7369, 0.2526, 0.2378], ["O", "1a", 0.7844, 0.2876, 0.7727], ["N", "1a", 0.0084, 0.2571, 0.0565], ["N", "1a", 0.0272, 0.5784, 0.3054], ["N", "1a", 0.2119, 0.7554, 0.7563], ["N", "1a", 0.2399, 0.5606, 0.0448], ["N", "1a", 0.2827, 0.0712, 0.0581], ["N", "1a", 0.4766, 0.4832, 0.2741], ["N", "1a", 0.4798, 0.3012, 0.552], ["N", "1a", 0.5143, 0.0141, 0.3233], ["N", "1a", 0.5252, 0.061, 0.8295], ["N", "1a", 0.7062, 0.5154, 0.0116], ["N", "1a", 0.7158, 0.766, 0.7989], ["N", "1a", 0.7595, 0.8004, 0.3275], ["N", "1a", 0.7959, 0.5384, 0.5584], ["N", "1a", 0.9796, 0.2701, 0.5583], ["N", "1a", 0.9809, 0.9956, 0.7375], ["N", "1a", 0.9947, 0.0402, 0.2563]], "relaxed_in": "r²SCAN", "starting_structure": "a calculated one from the Materials Project"}, "values": {"r²SCAN_gap_without_the_coupling_eV": 2.1, "r²SCAN_gap_with_the_coupling_eV": 2.1, "valence_top_at": "near k = (0.5, 0.25, −0.5)", "conduction_bottom_at": "Γ", "valence_spin_splitting_meV": 3, "conduction_spin_splitting_meV": 0, "conduction_spin_splitting_coefficient_α_eV_Å": "under 0.05"}, "ground_state": {"method": "r²SCAN", "program": "dft", "energy_above_hull_meV_per_atom": 0, "magnetic_order": "none"}, "notes_on_the_results": {"notes": ["Without the coupling, neither edge is a threefold level that lies clear of the other bands, so no split-off energy is given.", "Spins at the valence edge: the band's two branches lie 3.2 meV apart. The edge is a valley away from the k-points at which time reversal makes them meet, so it has no linear coefficient.", "Spins at the conduction edge: the band's two branches lie within 1 meV of each other. Near Γ they have no splitting that is linear in k, or one with a coefficient under 0.05 eV Å. The fit gives about 0.012, which is too small to be resolved here."]}, "run_times": {"this_property": ["r²SCAN+SOC single point with band energies (40 atoms, 3×3×3 k-mesh, with a search for the band edges over many further k-points): 9.1 min on 16 vCPUs (Intel Xeon)."]}}